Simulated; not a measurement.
{"formula": "La6Co13Sn", "space_group": "I4/mcm", "property": "surface energy and work function", "of": {"face": "(0 0 1)", "termination": "half a plane of Sn, with 2 La at 1.61 Å beneath it as cut"}, "method": {"name": "r²SCAN on a slab", "program": "dft", "known_error": "In our r²SCAN tests on four faces of Fe and Ni, work functions were 0.25 to 1.0 eV too low, and Fe's mean surface energy matched measurement; other magnets' are untested."}, "notes": ["The slab was started in the crystal's magnetic order, and no other was tried at the face.", "The surface stress is rough: in our test on one face of a metal, it went from 0.8 to 1.9 N/m with the mesh and the thickness.", "The moments are sizes, for each element's outermost atoms, however deep those lie. Each is within a sphere whose radius is about 0.4 of its atom's shortest bond, so a change in that bond at the face changes the value by that alone.", "The cut leaves half of one plane on each side, and a face that ends in a whole plane can have very different values.", "The cut breaks 15.9 La–Sn (3.40 to 3.55 Å) and 6.3 La–La (3.84 Å) bonds per nm², for the two new faces together.", "The slab is bare and stoichiometric. A learned potential (PET-OMat) chose its cut and starting positions, from which r²SCAN relaxed it. A reconstruction may have been missed, and no other thickness was tried.", "The values leave out spin–orbit coupling.", "The remaining notes are on the crystal's structure and ground state.", "r²SCAN puts the magnetic metals Cr, Fe and Co too low in energy beside many of their compounds, so one that has been made can seem unstable, most of all where that element is among its competing phases.", "r²SCAN can give a metal moments that are too large, or that the real one lacks, and can choose the wrong order."], "structure": {"cell": {"a": 7.942, "c": 24.147}, "sites": [["La", "8f", 0, 0, 0.1031], ["La", "16l", 0.1572, 0.6572, 0.1831], ["Co", "4d", 0, 0.5, 0], ["Co", "16k", 0.0641, 0.2094, 0], ["Co", "16l", 0.1122, 0.6122, 0.4143], ["Co", "16l", 0.1792, 0.6792, 0.0546], ["Sn", "4a", 0, 0, 0.25]], "relaxed_in": "r²SCAN", "starting_structure": "a calculated one from the Materials Project", "slab": {"atoms": 40, "thickness_A": 12.1, "surface_cell": {"a": 7.94, "b": 7.94, "gamma": 90.0}}}, "values": {"surface_energy_J_per_m2": 0.94, "work_function_eV": 3.76, "tensile_surface_stress_averaged_over_directions_N_per_m": -0.1, "outer_atoms_move_out_from_slab_middle_A": {"Sn": -0.29}, "moment_within_spheres_of_topmost_atoms_μB": {"Co": 1.87}, "their_moment_within_spheres_in_the_crystal_μB": {"Co": 1.9}}, "ground_state": {"method": "r²SCAN", "program": "dft", "energy_above_hull_meV_per_atom": 11, "magnetic_order": "ferromagnetic"}, "notes_on_the_results": {"notes": ["Another cut of this face gives 0.97 J/m², as the mean of its two sides."]}, "run_times": {"this_property": ["The learned potential PET-OMat, first guess at the structure, which DFT may not use (40 atoms): 9 s on 4 vCPUs (AMD EPYC).", "The learned potential PET-OMat, screening and relaxations of candidate slabs, 3 runs (at most 96 atoms): from 1.8 min (1 face) to 3.7 min (4 faces) on 16 vCPUs (AMD EPYC), summing to 7.8 min.", "r²SCAN relaxation in a fixed cell, 2 runs (40 atoms, 25 k-points, spin-polarised, cell with vacuum, 5 steps): 2.0 to 2.2 min each on 16 vCPUs (AMD EPYC).", "r²SCAN relaxation in a fixed cell, 4 runs (80 atoms, 15 k-points, spin-polarised, cell with vacuum): from 18 min (11 steps) to 42 min (15 steps) on 32 vCPUs, summing to 2.1 h.", "r²SCAN single point, 5 runs (40 atoms, spin-polarised): from 1.8 min (49 k-points, cell with vacuum) to 8.4 min (315 k-points) on 16 vCPUs, summing to 26 min.", "r²SCAN single point, 4 runs (80 atoms, spin-polarised, cell with vacuum): from 12 min (35 k-points) to 21 min (28 k-points) on 32 vCPUs (AMD EPYC), summing to 59 min.", "Together these used 108 vCPU-hours.", "These runs were for 6 cuts of its faces together."]}}